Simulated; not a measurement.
{"formula": "AlAm2TaO6", "space_group": "I4/m", "property": "orbital make-up of the electronic states", "method": {"name": "r²SCAN, with Löwdin's projections of the states", "program": "our DFT code", "known_error": "In our tests on 61 crystals, our DFT code and VASP agreed within 0.05 eV on a centre and 1 point on a share nine times in ten, but another choice of orbitals often changes a share by 10 to 60% of itself, and typically moves a centre by 0.1 eV, or by 0.3 for an early metal's d and 0.7 for a metal's p."}, "notes": ["Our DFT code projects the states on free atoms' orbitals, made orthogonal by Löwdin's method, and our own script averages over energy, so counts and shares are approximate.", "A shell's centre is the mean energy of the middle 80% of its filled states, over all its element's atoms, and its marks are the means around their 10% and 90% points. Its count includes its share of the bonds, so a formally empty shell has one too.", "What a shell has below the lowest energy that is counted, as in the 2s bands of N, O and F, is left out, so its count can be short.", "Energies are from the valence-band top, and states are counted down to −12 eV. A shell may have gaps between its marks, so its centre is a mean and needn't be a level. Weight in a distant band can pull a mark far out, and the centre too.", "In reality the 5f states of Am are much changed by spin–orbit coupling and by correlation, which are left out, so their figures are only a rough guide.", "The shares of the highest filled and the lowest empty state are means over any states that are degenerate with them. Those within 0.3 eV can differ, since a flatter band nearby can outweigh that state.", "The rest of the states lies in shells that aren't named, such as most elements' outer s, or in no orbital, as between the atoms. Most metals' empty p shells aren't projected on, so their neighbours' counts and shares take in part of that weight.", "The d shell of Am is wide enough to take in part of the neighbours' states, so its weight in the filled states can be too high.", "These states are calculated without spin–orbit coupling, which would split Ta 5d, and could mix or swap the make-up of the band edges.", "The remaining notes are on the crystal's structure and ground state.", "Nearly all the compounds of Am from which the hull is built are copies of like elements' compounds, so a missing competing phase is likelier than usual.", "A partly filled 5f shell has several states in r²SCAN, and a calculation can end in one that is up to 0.1 eV per atom above the lowest, with another gap and another ranking of the magnetic orders. In our tests against measurement, r²SCAN bound trivalent americium too weakly, by about 0.8 eV for each Am atom, and tetravalent by 0.4. So it can make americium divalent where it really isn't.", "The ground state's moments on americium are the spins alone, without the orbital moments that spin–orbit coupling brings. In trivalent americium, the usual kind, the orbital moment cancels the spin, so americium may really have no moment.", "r²SCAN puts the filled 5f levels of americium too high and the empty ones too low, so the real gap may be much wider than r²SCAN's, as it was by 1.5 to 2 eV in our tests of three dioxides.", "The ground state's two gaps alone don't show whether spin–orbit coupling has inverted the bands.", "With spin–orbit coupling a gap in r²SCAN is usually too narrow, unless the bands are inverted, so it needn't be nearer the real one than the gap without.", "r²SCAN can choose the wrong magnetic order, or give one to a crystal that really has none."], "structure": {"cell": {"a": 5.493, "c": 7.842}, "sites": [["Al", "2a", 0, 0, 0], ["Am", "4d", 0, 0.5, 0.25], ["Ta", "2b", 0, 0, 0.5], ["O", "4e", 0, 0, 0.2443], ["O", "8h", 0.2116, 0.2763, 0]], "relaxed_in": "r²SCAN", "starting_structure": "a guess, made by putting other elements into another crystal's structure, with its cell estimated from like compounds, by learned potentials and a fit to DFT's volumes"}, "values": {"filled_shells": {"Al 3p": {"electrons_per_atom": 0.6, "centre_eV": -7.9, "lower_mark_eV": -8.8, "upper_mark_eV": -5.8}, "Am 6d": {"electrons_per_atom": 0.9, "centre_eV": -6.42, "lower_mark_eV": -8.5, "upper_mark_eV": -3.4}, "Am 5f": {"electrons_per_atom": 6.8, "centre_eV": -0.34, "lower_mark_eV": -0.7, "upper_mark_eV": -0.2}, "Ta 5d": {"electrons_per_atom": 2.5, "centre_eV": -7.19, "lower_mark_eV": -8.9, "upper_mark_eV": -2.5}, "O 2p": {"electrons_per_atom": 4.9, "centre_eV": -6.17, "lower_mark_eV": -8.5, "upper_mark_eV": -4.5}}, "shares_within_0.3_eV_of_the_valence_band_top_percent": {"Am 5f": 93, "O 2p": 3, "Am 6d": 1, "Ta 5d": 1, "the rest": 1}, "shares_within_0.3_eV_of_the_conduction_band_bottom_percent": {"Ta 5d": 56, "O 2p": 17, "Am 5f": 11, "Am 6d": 11, "the rest": 4}, "shares_of_the_highest_filled_state_percent": {"Am 5f": 86, "O 2p": 8, "Ta 5d": 3, "Am 6d": 2, "the rest": 1}, "shares_of_the_lowest_empty_state_percent": {"Ta 5d": 52, "O 2p": 18, "Am 5f": 14, "Am 6d": 11, "the rest": 5}}, "ground_state": {"method": "r²SCAN", "program": "our DFT code", "energy_above_hull_meV_per_atom": 0, "magnetic_order": "antiferromagnetic"}, "run_times": {"this_property": ["Our DFT code, r²SCAN single point with density of states (10 atoms, 8×8×8 k-mesh, 14×14×14 k-mesh for the density of states, spin-polarised): 1.8 min on 16 vCPUs (Intel Xeon)."]}}